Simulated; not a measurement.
{"material": "amorphous Ti₀.₈Zr₀.₂O₂ on GaAs", "family": "amorphous insulators on silicon, germanium and other cubic channels", "design": {"channel": "GaAs", "host": "Ti", "guest": "Zr", "share": 0.2, "nitrogen": 0}, "what": "one cell of amorphous Ti₀.₈Zr₀.₂O₂", "formula": "Ti28Zr7O70", "method": "Quenched from the melt with the learned potential PET-MAD, which also gave the vibrations, and relaxed with its cell in r²SCAN (our DFT code). The gap with vibrations is from one snapshot, so its difference from the gap at rest is noisy. A gap is at Γ. It passes over one filled level for every 20 anions, and up to as many empty ones that are spread over fewer than ten atoms. The number of empty levels that are passed over is 0 in r²SCAN, 0 in HSE06, and in dielectric-dependent PBE0 0 at rest and 1 in the snapshot. So those four gaps may not all end on the same level. With no empty level passed over in each, and the same filled ones, the gaps would be 3.36, 4.55, 5.08 and 4.81 eV. Our DFT code is version 0.2.0, and VASP is version 6.6.1, in our patched build r10. PET-MAD gives forces in two ways, as the gradient of its energy and by a quicker direct prediction, which needn't agree with it. This cell was quenched with the gradient, and the glasses in the method's own check against measurements with the direct forces. The optical permittivity is from r²SCAN in VASP.", "check_against_measurements": {"summary": "This method failed its check, against internal photoemission from one group on 12 channels and photoemission from seven groups on silicon. Between channels, a change in the insulator's conduction edge over the channel's valence edge was 0.68 eV off (root mean square), where 0.5 was allowed and predicting no change gives 0.70. A change of insulator was 0.69 eV off for electrons, against 0.64, and 0.87 for holes, against 0.92. Without silica, both were about twice as far off as predicting no change. Against internal photoemission, the conduction edges of insulators other than silica lay 0.5 eV too low on silicon, on average, and 0.5 eV too high on germanium. Barriers for holes were 0.7 eV too high on average, and Al₂O₃'s and HfO₂'s on silicon 0.9 to 2.3 eV too high. Nine of the alloy channels weren't compared, SiGe among them. The channel's gap, which the barrier for electrons subtracts, is unchecked, as are the density, the permittivity and the bonds.", "properties": {}}, "caveats": ["By our own rule, a cell is partly crystallised if its cations' strongest Bragg peak is over half a perfect crystal's. Glassy ones have 0.15 to 0.4 of it, and some lie between.", "The hybrid's gaps of these glasses can miss those of real films by about 2 eV either way. Silica's is 9.9 eV against a measured 8.9 (Afanas'ev and Stesmans, 2000)."], "quench_ps": 14.4, "partly_crystallised": false, "density_g_cm3": 3.602, "optical_permittivity_zz": 4.429, "gap_ev": {"r2scan": 3.357, "hse06": 4.55, "dielectric_dependent_pbe0": 5.085, "dielectric_dependent_pbe0_with_vibrations": 4.884}, "cations": {"Ti": {"anions_around": 5.25, "median_bond_angstrom": 1.913}, "Zr": {"anions_around": 6.429, "median_bond_angstrom": 2.13}}, "largest_force_left_ev_angstrom": 0.037, "structure_from_learned_potential": {"lattice_angstrom": [[11.289, 0.0, 0.0], [0.0, 11.289, 0.0], [0.0, 0.0, 11.289]], "sites_fractional": [["O", 0.9824, 0.0527, 0.0398], ["Ti", 0.7599, 0.1344, 0.7578], ["Ti", 0.173, 0.8798, 0.7881], ["O", 0.7412, 0.9198, 0.4396], ["Ti", 0.3945, 0.4493, 0.6621], ["O", 0.1155, 0.2544, 0.8679], ["O", 0.0075, 0.5948, 0.5334], ["Ti", 0.2918, 0.0936, 0.5253], ["O", 0.4799, 0.4272, 0.8095], ["O", 0.6397, 0.3625, 0.944], ["Ti", 0.6641, 0.8445, 0.5686], ["O", 0.8507, 0.8898, 0.1767], ["O", 0.2686, 0.7176, 0.4424], ["Ti", 0.2549, 0.6864, 0.0441], ["O", 0.3196, 0.9253, 0.7284], ["O", 0.7164, 0.8481, 0.0043], ["O", 0.7518, 0.6496, 0.2691], ["O", 0.2872, 0.9334, 0.4842], ["O", 0.9379, 0.7616, 0.3812], ["Ti", 0.1081, 0.1306, 0.9868], ["O", 0.5531, 0.181, 0.0275], ["O", 0.7764, 0.8088, 0.6699], ["Ti", 0.2996, 0.6095, 0.3002], ["O", 0.9425, 0.6948, 0.7793], ["O", 0.8329, 0.1669, 0.6124], ["O", 0.7638, 0.1091, 0.0627], ["O", 0.2902, 0.5507, 0.1446], ["Zr", 0.1529, 0.4399, 0.8856], ["O", 0.3049, 0.5613, 0.9188], ["O", 0.9614, 0.5045, 0.2414], ["O", 0.3655, 0.6066, 0.6433], ["Ti", 0.7943, 0.4037, 0.8826], ["Zr", 0.4956, 0.0231, 0.7398], ["Zr", 0.9184, 0.9267, 0.3382], ["O", 0.4561, 0.6714, 0.3058], ["O", 0.3898, 0.3578, 0.0032], ["O", 0.1696, 0.0383, 0.8657], ["O", 0.2777, 0.3518, 0.7627], ["Zr", 0.3489, 0.7955, 0.594], ["O", 0.1685, 0.5274, 0.3779], ["Ti", 0.8372, 0.9781, 0.0166], ["O", 0.1795, 0.1439, 0.6306], ["O", 0.3887, 0.7658, 0.0259], ["O", 0.327, 0.9893, 0.2604], ["O", 0.0746, 0.3005, 0.4246], ["O", 0.4353, 0.2393, 0.2101], ["Ti", 0.6973, 0.2561, 0.0674], ["Ti", 0.2357, 0.1927, 0.7733], ["O", 0.5353, 0.4304, 0.5859], ["O", 0.5088, 0.8755, 0.6209], ["Ti", 0.3765, 0.3898, 0.1746], ["Ti", 0.9405, 0.266, 0.5042], ["O", 0.8284, 0.254, 0.838], ["O", 0.5297, 0.9093, 0.8712], ["Ti", 0.9677, 0.4698, 0.0848], ["Zr", 0.8994, 0.5933, 0.3794], ["O", 0.6218, 0.4849, 0.3738], ["Ti", 0.4947, 0.2597, 0.9083], ["O", 0.2278, 0.7502, 0.2104], ["O", 0.3857, 0.1495, 0.8369], ["Ti", 0.9936, 0.6912, 0.933], ["Zr", 0.9248, 0.5282, 0.6852], ["O", 0.1575, 0.7766, 0.9191], ["O", 0.2727, 0.419, 0.5456], ["O", 0.8285, 0.3448, 0.4139], ["Ti", 0.2177, 0.3665, 0.3873], ["Ti", 0.236, 0.8769, 0.3242], ["O", 0.5981, 0.6978, 0.5219], ["O", 0.6048, 0.1694, 0.7915], ["Ti", 0.46, 0.5133, 0.943], ["O", 0.9525, 0.481, 0.8805], ["O", 0.3757, 0.4558, 0.3281], ["Ti", 0.3054, 0.154, 0.2322], ["Ti", 0.7439, 0.0813, 0.4971], ["O", 0.8896, 0.094, 0.4134], ["Ti", 0.5475, 0.7879, 0.9725], ["Ti", 0.5776, 0.5999, 0.2387], ["Ti", 0.8943, 0.8611, 0.7748], ["O", 0.2214, 0.1299, 0.0944], ["O", 0.4225, 0.1212, 0.6003], ["O", 0.8164, 0.0036, 0.8395], ["O", 0.2307, 0.3203, 0.2258], ["Ti", 0.6357, 0.545, 0.5292], ["O", 0.9564, 0.3621, 0.6251], ["O", 0.6748, 0.2937, 0.2192], ["Ti", 0.7726, 0.7457, 0.1283], ["O", 0.7596, 0.4909, 0.7543], ["O", 0.2835, 0.1936, 0.3989], ["O", 0.0258, 0.9165, 0.7139], ["O", 0.1906, 0.7548, 0.6678], ["Ti", 0.6771, 0.3247, 0.3696], ["O", 0.8739, 0.6456, 0.0468], ["O", 0.6697, 0.0177, 0.6373], ["O", 0.08, 0.3679, 0.0485], ["O", 0.1142, 0.5231, 0.7277], ["O", 0.6375, 0.1846, 0.4403], ["O", 0.0931, 0.9454, 0.3226], ["O", 0.5507, 0.6457, 0.9009], ["Zr", 0.1809, 0.5851, 0.5637], ["O", 0.9382, 0.8455, 0.9386], ["O", 0.6063, 0.7196, 0.127], ["O", 0.5172, 0.5003, 0.1241], ["O", 0.7953, 0.5511, 0.5315], ["O", 0.8296, 0.3787, 0.0544], ["O", 0.0965, 0.5886, 0.015]]}, "structure_after_r2scan": {"lattice_angstrom": [[11.563, -0.136, -0.13], [-0.136, 10.946, 0.002], [-0.13, 0.002, 11.288]], "sites_fractional": [["O", 0.979, 0.0658, 0.0361], ["Ti", 0.7542, 0.1341, 0.7524], ["Ti", 0.1727, 0.8864, 0.7924], ["O", 0.7307, 0.9114, 0.4454], ["Ti", 0.3903, 0.4459, 0.6639], ["O", 0.107, 0.2545, 0.845], ["O", 0.0135, 0.5897, 0.5209], ["Ti", 0.2994, 0.0985, 0.526], ["O", 0.4752, 0.4394, 0.8168], ["O", 0.6443, 0.3683, 0.9394], ["Ti", 0.6603, 0.8403, 0.5791], ["O", 0.8552, 0.8871, 0.1741], ["O", 0.269, 0.7182, 0.4421], ["Ti", 0.2539, 0.6878, 0.0457], ["O", 0.3204, 0.9307, 0.7348], ["O", 0.723, 0.8404, 0.9995], ["O", 0.7572, 0.6285, 0.2598], ["O", 0.29, 0.9356, 0.4852], ["O", 0.9263, 0.756, 0.3811], ["Ti", 0.097, 0.1599, 0.991], ["O", 0.5544, 0.1851, 0.028], ["O", 0.7775, 0.8157, 0.6769], ["Ti", 0.3081, 0.6109, 0.3026], ["O", 0.9455, 0.6967, 0.7742], ["O", 0.8264, 0.168, 0.6082], ["O", 0.7623, 0.1084, 0.0654], ["O", 0.2956, 0.549, 0.1441], ["Zr", 0.1487, 0.4389, 0.8711], ["O", 0.2952, 0.5629, 0.916], ["O", 0.9697, 0.4937, 0.2323], ["O", 0.3598, 0.6071, 0.6453], ["Ti", 0.7898, 0.4115, 0.873], ["Zr", 0.4944, 0.0239, 0.744], ["Zr", 0.92, 0.9244, 0.3388], ["O", 0.4602, 0.6763, 0.3154], ["O", 0.3993, 0.3631, 0.0079], ["O", 0.1704, 0.0452, 0.8688], ["O", 0.278, 0.3538, 0.7685], ["Zr", 0.3439, 0.798, 0.6017], ["O", 0.1744, 0.525, 0.3723], ["Ti", 0.8393, 0.9811, 0.0148], ["O", 0.1879, 0.1404, 0.6292], ["O", 0.3916, 0.7571, 0.0296], ["O", 0.3193, 0.984, 0.2582], ["O", 0.0736, 0.292, 0.4215], ["O", 0.4315, 0.2333, 0.2081], ["Ti", 0.6969, 0.2599, 0.0648], ["Ti", 0.2357, 0.1829, 0.7761], ["O", 0.5277, 0.4213, 0.5964], ["O", 0.5063, 0.8686, 0.6291], ["Ti", 0.381, 0.3908, 0.1789], ["Ti", 0.9386, 0.2621, 0.4924], ["O", 0.8251, 0.2631, 0.8289], ["O", 0.5308, 0.9162, 0.8827], ["Ti", 0.9716, 0.4589, 0.0794], ["Zr", 0.8977, 0.5771, 0.3729], ["O", 0.6249, 0.4822, 0.396], ["Ti", 0.4979, 0.2674, 0.907], ["O", 0.2277, 0.7478, 0.2109], ["O", 0.3902, 0.1534, 0.8378], ["Ti", 0.9914, 0.6854, 0.9309], ["Zr", 0.9256, 0.5297, 0.6707], ["O", 0.1565, 0.7775, 0.9225], ["O", 0.2682, 0.4133, 0.5457], ["O", 0.8393, 0.357, 0.3993], ["Ti", 0.2168, 0.3611, 0.3838], ["Ti", 0.2304, 0.8738, 0.3286], ["O", 0.606, 0.6783, 0.5577], ["O", 0.6061, 0.1726, 0.7939], ["Ti", 0.4468, 0.5248, 0.9492], ["O", 0.9447, 0.4851, 0.8693], ["O", 0.3773, 0.4534, 0.3336], ["Ti", 0.3, 0.1513, 0.2272], ["Ti", 0.7376, 0.0782, 0.4948], ["O", 0.884, 0.093, 0.4144], ["Ti", 0.5523, 0.7922, 0.9852], ["Ti", 0.582, 0.6022, 0.2538], ["Ti", 0.9006, 0.8662, 0.7754], ["O", 0.2166, 0.1328, 0.0871], ["O", 0.4296, 0.1272, 0.6005], ["O", 0.8184, 0.0084, 0.8397], ["O", 0.2323, 0.3204, 0.2216], ["Ti", 0.653, 0.5286, 0.5764], ["O", 0.953, 0.3596, 0.6174], ["O", 0.6709, 0.3162, 0.2102], ["Ti", 0.7756, 0.7403, 0.1259], ["O", 0.7467, 0.4929, 0.7298], ["O", 0.2854, 0.1938, 0.3951], ["O", 0.0294, 0.9241, 0.7155], ["O", 0.1878, 0.757, 0.6676], ["Ti", 0.6841, 0.3333, 0.3638], ["O", 0.8773, 0.6391, 0.0435], ["O", 0.6629, 0.0204, 0.637], ["O", 0.071, 0.338, 0.0367], ["O", 0.1101, 0.5223, 0.7198], ["O", 0.6419, 0.187, 0.4305], ["O", 0.0898, 0.942, 0.3263], ["O", 0.5576, 0.6493, 0.9131], ["Zr", 0.1814, 0.5815, 0.5577], ["O", 0.9404, 0.8459, 0.9384], ["O", 0.6115, 0.7349, 0.1455], ["O", 0.5182, 0.5079, 0.1372], ["O", 0.805, 0.554, 0.5267], ["O", 0.8318, 0.3777, 0.0435], ["O", 0.0941, 0.5763, 0.0108]]}, "run_times": ["r²SCAN and HSE06 on the channel's crystal in our DFT code (8 atoms): 46 s on 16 vCPUs (Intel Xeon).", "melt and quench of the insulator on the channel with PET-MAD, 10 runs (235 atoms): 598 to 2,184 s each on 16 vCPUs (AMD EPYC, Intel Xeon).", "r²SCAN relaxation of the stack in our DFT code, 10 runs (235 atoms): 234 to 492 s each on 16 vCPUs (AMD EPYC, Intel Xeon).", "melt, quench and vibrations of the glass with PET-MAD, on its energy's gradient, 6 runs (105 atoms): 2,030 to 4,147 s each on 4 vCPUs (AMD EPYC, Intel Xeon).", "r²SCAN relaxation of the glass in our DFT code, 6 runs (105 atoms): 152 to 513 s each on 16 vCPUs (AMD EPYC, Intel Xeon).", "levels of the glass in our DFT code, once with HSE06 and twice with dielectric-dependent PBE0, 6 runs (105 atoms): 256 to 334 s each on 16 vCPUs (AMD EPYC)."]}